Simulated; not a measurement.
{"formula": "Sc2Zn3Al", "space_group": "Fmmm", "property": "plasma frequency and Fermi velocity", "method": {"name": "r²SCAN", "program": "The DFT code and BoltzTraP2 26.3.1", "known_error": "In our tests on 28 metals, its plasma frequencies missed the measured ones by 13% in the median and were mostly too high, most of all in the magnets Fe and FeSn, at 1.7 and 2.6 times the measured."}, "notes": ["BoltzTraP2 interpolated the bands from 8983 irreducible k-points. The sums over the Fermi surface are at 300 K, without spin–orbit coupling. The plasma frequency is Drude's, unscreened. All electrons are taken to have one mean free path λ, which isn't calculated. Correlations that make electrons heavier are left out.", "These are the figures of the magnetic order that is given, and can change much with that order."], "caution": "The crystal's structure or ground state is in some doubt; see the notes after the results.", "structure": {"cell": {"a": 6.388, "b": 8.694, "c": 15.052}, "sites": [["Sc", "8f", 0.25, 0.25, 0.25], ["Sc", "8g", 0.2472, 0, 0], ["Zn", "8i", 0, 0, 0.1655], ["Zn", "16m", 0, 0.2489, 0.0826], ["Al", "8i", 0, 0, 0.3335]], "relaxed_in": "r²SCAN", "starting_structure": "a calculated one from the Alexandria database"}, "values": {"plasma_frequency_eV": 4.85, "rms_fermi_velocity_1e5_m_per_s": 5.48, "resistivity_times_mean_free_path_1e-16_ohm_m2": 12.1, "lowest_plasma_frequency_eV": 4.1, "highest_plasma_frequency_eV": 5.98, "resistivity_times_mean_free_path_along_best_axis_1e-16_ohm_m2": 8.76, "resistivity_times_mean_free_path_along_worst_axis_1e-16_ohm_m2": 15.8, "spin_polarisation_of_current_percent": -12}, "ground_state": {"method": "r²SCAN", "program": "dft", "energy_above_hull_meV_per_atom": 8, "magnetic_order": "ferromagnetic"}, "notes_on_the_results": {"notes": ["The plasma frequency is 5.98 eV along a, 4.26 along b and 4.10 along c, with a root mean square of 4.85.", "The resistivity times λ is 8.76 × 10⁻¹⁶ Ω m² along a, 14.3 along b and 15.8 along c, with a harmonic mean of 12.1.", "The mean plasma frequency is 3.22 eV for the majority spin and 3.63 eV for the minority spin, which add in squares. In these sums the two spins have 0.30 and 0.23 states per eV and atom, with root-mean-square velocities of 4.84 and 6.20 × 10⁵ m/s. With one relaxation time, the current's spin polarisation is 12%, in favour of the minority spin.", "The remaining notes are on the crystal's structure and ground state.", "DFT often gives a metal weak moments that the real one lacks, so this one's may not be real."]}, "run_times": {"this_property": ["r²SCAN single point with band energies, 20 runs (12 atoms, 504 k-points, spin-polarised): from 35 s (bands at 70 k-points) to 1.7 min (bands at 1,123 k-points) on 16 vCPUs (AMD EPYC), summing to 24 min.", "BoltzTraP2, band interpolation and Boltzmann transport, 4 runs (12 atoms, 14 bands): from 5 s (70 irreducible k-points) to 14 s (1,152 irreducible k-points) on 4 vCPUs (AMD EPYC), summing to 37 s.", "BoltzTraP2, band interpolation and Boltzmann transport, 2 runs (12 atoms, 14 bands): 44 s (3,224 irreducible k-points) and 4.5 min (8,983 irreducible k-points) on 32 vCPUs (AMD EPYC).", "Together these used 9.2 vCPU-hours."]}}